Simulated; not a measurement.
{"property": "how strain changes a point defect's energies", "host": "bcc W", "formula": "W", "defect": "a vacancy of W", "symbol": "v_W", "method": "Plane-wave PAW DFT, in a supercell of 128 sites with 6×6×6 k-points, Methfessel–Paxton smearing of 0.2 eV and the defect's own symmetry, at 0 K and without vibrations, dispersion or spin–orbit coupling. It started on that site and was rattled and relaxed, and no other site was searched. PBEsol relaxed the atoms to 0.005 eV/Å without strain, and to 0.01 at each strain of the series. r²SCAN and RPBE each moved the atoms again, without strain. Each method has its own lattice and elastic constants, and its cutoff's middle is 390 eV in PBEsol, 450 eV in r²SCAN and 390 eV in RPBE. Each relaxed cell was searched for lower electronic states of that symmetry. A strained one starts from the unstrained structure and magnetic order, so another form may come lower under strain. Dipoles come from the stress less the perfect supercell's, averaged over the defect's own symmetry.", "known_error": "On about 4×4×4 k-points the main method (PBEsol, or RPBE in Fe, Co and Ni) missed 63 measured volumes of solutes and vacancies in elemental metals by just over 25% of their mean size on average, with every clear sign right, which narrowly fails a mark that was set beforehand. It was worst in iron and for both vacancies that were checked, whose contractions came out about twice the measured ones. No compound was checked. The series' departures from straight lines depend on the k-mesh, and are unsure.", "definitions": "Strain and stress are positive in tension. The conventional cell's a lies along x and its b in the plane of x and y, and tensors are listed as xx, yy, zz, yz, xz and xy. The elastic dipole is minus the formation energy's slope in the strain, with the atoms' chemical potentials fixed. The relaxation volume is that energy's slope in the pressure, where 1 Å³ is 6.24 meV/GPa. It's the crystal's change of volume at a fixed number of sites. An atom's listed neighbours are only its nearest, and may leave out bonds that are over about a tenth longer. So these volumes and the series leave out the new site that a vacancy's atom may take elsewhere, which its formation volume and enthalpy would include. Under biaxial strain the crystal is a film on the named plane with a free face, and under uniaxial stress a bar along the named direction with free sides, both by linear elasticity.", "notes": [], "host_crystal": {"space_group": "Im-3m", "a_b_c_Å": {"PBEsol": [3.154, 3.154, 3.154], "r²SCAN": [3.169, 3.169, 3.169], "RPBE": [3.197, 3.197, 3.197]}, "volume_per_atom_Å3": {"PBEsol": 15.69, "r²SCAN": 15.91, "RPBE": 16.34}, "bulk_modulus_GPa": {"PBEsol": 322, "r²SCAN": 319, "RPBE": 293}, "elastic_constants_in_PBEsol_GPa": {"C11": 549, "C12": 209, "C44": 149}}, "structure_in_PBEsol": {"point_group_within_0.04_Å": "m-3m", "in_words": "A site of W, which in the perfect crystal has 8 neighbours at a mean 2.73 Å, is empty, with 8 W at 2.71 Å from its middle.", "nearest_atoms_Å": ["W 1.56 1.56 -1.56", "W -1.56 -1.56 1.56", "W -1.56 -1.56 -1.56", "W -1.56 1.56 -1.56", "W 1.56 1.56 1.56", "W 1.56 -1.56 -1.56", "W 1.56 -1.56 1.56", "W -1.56 1.56 1.56"]}, "elastic_dipole_eV": {"PBEsol": [-11.5, -11.5, -11.5, 0.0, 0.0, 0.0], "r²SCAN": [-11.5, -11.5, -11.5, 0.0, 0.0, 0.0], "RPBE": [-10.6, -10.6, -10.6, 0.0, 0.0, 0.0]}, "relaxation_volume_Å3": {"PBEsol": -5.7, "r²SCAN": -5.8, "RPBE": -5.8}, "slopes_of_the_formation_energy": {"meV_per_%_of_biaxial_strain": {"(1 1 0)": {"PBEsol": 135, "r²SCAN": 137, "RPBE": 125}}, "meV_per_%_of_strain_under_uniaxial_stress": {"[1 0 0]": {"PBEsol": 52, "r²SCAN": 54, "RPBE": 48}}}, "agreement_of_the_methods": "Each of the defect's volumes and slopes has 3 methods. Of the 3 that aren't close to zero, they agree on every sign, and their range is a median 9% of the largest size.", "series_in_PBEsol": {"hydrostatic_pressure": {"volume_change_%": [-1.5, 0.0, 1.5], "pressure_GPa": [5.0, 0.0, -4.67], "defect": {"change_in_formation_energy_meV": [-183, 0, 163], "mean_distance_from_an_empty_site_of_W_to_its_neighbours_Å": [2.687, 2.705, 2.722]}}, "biaxial_strain_on_(1 1 0)": {"strain_%": [-2.0, -1.0, 0.0, 1.0, 2.0], "stress_GPa": [-12.59, -5.97, 0.0, 5.35, 10.14], "volume_change_per_unit_strain": 1.17, "defect": {"change_in_formation_energy_meV": [-358, -159, 0, 111, 185], "mean_distance_from_an_empty_site_of_W_to_its_neighbours_Å": [2.677, 2.691, 2.705, 2.718, 2.732]}}, "uniaxial_stress_along_[1 0 0]": {"strain_%": [-1.0, 0.0, 1.0], "stress_GPa": [-4.45, 0.0, 4.21], "volume_change_per_unit_strain": 0.45, "defect": {"change_in_formation_energy_meV": [-61, 0, 43], "mean_distance_from_an_empty_site_of_W_to_its_neighbours_Å": [2.7, 2.705, 2.71]}}}, "run_times": ["PBEsol relaxation, in the DFT code (127 atoms): 45 s on 32 vCPUs (AMD EPYC).", "PBEsol relaxation and search for lower states of the perfect supercell, in the DFT code (128 atoms): 66 s on 32 vCPUs (AMD EPYC).", "PBEsol relaxation and search for lower states, in the DFT code (127 atoms): 230 s on 32 vCPUs (AMD EPYC).", "PBEsol relaxations and searches for lower states under strain of the perfect supercell, in the DFT code, 3 runs (128 atoms): 230 to 774 s each on 32 vCPUs (AMD EPYC).", "PBEsol relaxations and searches for lower states under strain, in the DFT code, 3 runs (127 atoms): 671 to 1,625 s each on 32 vCPUs (AMD EPYC).", "r²SCAN relaxation and search for lower states of the perfect supercell, in the DFT code (128 atoms): 96 s on 32 vCPUs (AMD EPYC).", "r²SCAN relaxation and search for lower states, in the DFT code (127 atoms): 492 s on 32 vCPUs (AMD EPYC).", "RPBE relaxation and search for lower states of the perfect supercell, in the DFT code (128 atoms): 68 s on 32 vCPUs (AMD EPYC).", "RPBE relaxation and search for lower states, in the DFT code (127 atoms): 237 s on 32 vCPUs (AMD EPYC)."]}